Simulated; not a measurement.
{"formula": "CaYIr4Ge4", "space_group": "P4/mmm", "property": "electric field gradients and quadrupole couplings", "method": {"name": "r²SCAN", "program": "dft", "known_error": "These runs use's own PAW data, which differ from the ground state's."}, "notes": ["The gradients are for atoms at rest. Vzz is the tensor's principal value of largest size. A coupling is the size of eQVzz/h, for the isotope's tabulated quadrupole moment Q (Stone, IAEA, INDC(NDS)-0833, 2021). A site's number counts its element's sites in the structure's order.", "Spin–orbit coupling is left out, which can move the gradients at and beside Ir. In our tests it moved some heavy elements' by next to nothing, and Bi's in Bi₂Se₃ by over half."], "caution": "Some of these results are doubtful; see the notes after them.", "values": {"sites": {"Ca": {"Vzz_1e21_V_per_m2": -1.93, "asymmetry": 0.0, "isotope": "43Ca", "quadrupole_coupling_size_MHz": 1.9, "highest_NQR_line_MHz": 0.408}, "Y": {"Vzz_1e21_V_per_m2": -5.07, "asymmetry": 0.0}, "Ir": {"Vzz_1e21_V_per_m2": 0.84, "asymmetry": 0.07, "Vzz_axis": "at right angles to c", "isotope": "191Ir", "quadrupole_coupling_size_MHz": 16.6, "highest_NQR_line_MHz": 8.33}, "Ge1": {"Vzz_1e21_V_per_m2": 3.23, "asymmetry": 0.0, "isotope": "73Ge", "quadrupole_coupling_size_MHz": 15.3, "highest_NQR_line_MHz": 2.55}, "Ge2": {"Vzz_1e21_V_per_m2": 3.03, "asymmetry": 0.0, "isotope": "73Ge", "quadrupole_coupling_size_MHz": 14.3, "highest_NQR_line_MHz": 2.39}}}, "structure": {"cell": {"a": 4.148, "c": 10.292}, "sites": [["Ca", "1a", 0, 0, 0], ["Y", "1d", 0.5, 0.5, 0.5], ["Ir", "4i", 0, 0.5, 0.2536], ["Ge", "2g", 0, 0, 0.3785], ["Ge", "2h", 0.5, 0.5, 0.1242]], "relaxed_in": "r²SCAN", "starting_structure": "a calculated one, made by putting other elements into a structure from the Materials Project or the Crystallography Open Database and relaxing it with the learned potential PET-OMat"}, "ground_state": {"method": "r²SCAN", "program": "dft", "energy_above_hull_meV_per_atom": 9, "magnetic_order": "none"}, "notes_on_the_results": {"notes": ["At Ir, a coarser mesh of k-points changes the gradient by 24%.", "Among the atoms of Ir, Vzz lies along 2 different directions.", "By Löwdin's projections in the DFT code, Ir's d orbitals hold 8.11 electrons, and dxy + dx²−y² − (dxz + dyz)/2 − dz² is +0.08, with z along the axis of Vzz. These counts move charge from anions to cations, so they compare only between sites with like neighbours, and to about 0.03 electron. A positive imbalance makes Vzz more positive, but uneven p orbitals, which aren't counted, often outweigh it.", "The gradient at Ir is less sure than the known error says.", "At Ca, Y, Ge1 and Ge2, a coarser mesh of k-points may change the gradient by up to a quarter, or by 0.04 × 10²¹ V/m² where it is small."]}, "run_times": {"this_property": ["r²SCAN single point with electric field gradients (10 atoms, 2,250 k-points): 67 s on 4 vCPUs (Intel Xeon).", "r²SCAN single point with electric field gradients on a coarser k-mesh as a check (10 atoms, 1,024 k-points): 50 s on 4 vCPUs (Intel Xeon).", "r²SCAN single point (10 atoms, 486 k-points): 25 s on 4 vCPUs (AMD EPYC).", "Together these used 9.5 vCPU-minutes."]}}